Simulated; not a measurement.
{"formula": "Nd(NO3)(SO4)·3H2O", "space_group": "P2_1/m", "property": "point defect", "of": {"defect": "O vacancy", "site_is_one_of": [["O", "2e", 0.0778, 0.25, 0.1399], ["O", "2e", 0.2764, 0.25, 0.4403], ["O", "2e", 0.6555, 0.25, 0.5176], ["O", "2e", 0.6819, 0.25, 0.8851], ["O", "4f", 0.0232, 0.0491, 0.6612], ["O", "4f", 0.228, 0.0959, 0.9599], ["O", "4f", 0.4732, 0.5787, 0.7129]]}, "method": {"name": "r²SCAN+rVV10 supercell at one k-point, searched from several starting structures in PBEsol, corrected for its size, and set against HSE06's band edges", "program": "VASP 6.6.1, with our DFT code for the band edges and the permittivity, and pydefect 0.10.1 for the correction", "known_error": "Seven anion vacancies' levels were 0.6 eV from measured ones on average; formation energies were 0.5 eV off for Schottky and Frenkel pairs, nearly all in halides, and a like calculation of neutral oxygen vacancies was 0.8 eV off."}, "notes": ["Only the nearest neighbours are listed, so longer bonds may be left out.", "The remaining notes are on the crystal's structure and ground state.", "Nd is calculated as trivalent, with its 4f electrons held in the core, so their moment and levels are left out. Its PAW file is pslibrary's, regenerated with an added f projector that was set by agreement with VASP.", "The gap in r²SCAN+rVV10 is usually too narrow, but the 4f levels that are left out, above all Pr's and Tb's, can really lie inside a wide gap, and make the real one narrower still."], "caution": "Some of these results are doubtful; see the notes after them.", "structure": {"cell": {"a": 6.087, "b": 6.979, "c": 8.878, "beta": 93.68}, "sites": [["N", "2e", 0.1768, 0.25, 0.0234], ["H", "4f", 0.0264, 0.0516, 0.2737], ["H", "4f", 0.1027, 0.5844, 0.4058], ["H", "4f", 0.2755, 0.6366, 0.0561], ["Nd", "2e", 0.3487, 0.25, 0.7121], ["S", "2e", 0.4991, 0.25, 0.3807], ["O", "2e", 0.0778, 0.25, 0.1399], ["O", "2e", 0.2764, 0.25, 0.4403], ["O", "2e", 0.6555, 0.25, 0.5176], ["O", "2e", 0.6819, 0.25, 0.8851], ["O", "4f", 0.0232, 0.0491, 0.6612], ["O", "4f", 0.228, 0.0959, 0.9599], ["O", "4f", 0.4732, 0.5787, 0.7129]], "relaxed_in": "r²SCAN+rVV10", "starting_structure": "a calculated one from the Materials Project"}, "values": {"stable_charges": null, "transition_levels": null, "formation_energy_with_fermi_level_at_valence_band_top_eV": null, "formation_energy_with_fermi_level_in_mid_gap_eV": null}, "ground_state": {"method": "r²SCAN+rVV10", "program": "our DFT code", "energy_above_hull_meV_per_atom": 0, "magnetic_order_without_4f_moments": "none"}, "notes_on_the_results": {"notes": ["Charges from +2 to −4 were calculated, in a supercell of 76 atoms whose images lie 9.3 Å apart. There, at one mean-value k-point, away from Γ, VASP relaxed 15 defect structures with PBEsol, and then, with r²SCAN+rVV10, the best at each charge that the defect held. A relaxation stops, often at its first step in the second functional, once it is predicted to gain under 4 meV more in the first or 8 meV in the second, and that gain is counted. One that runs out of steps may have up to 50 meV left. The size correction (after Kumagai and Oba) uses a static permittivity of 4.2 to 7.8 by axis. Of the seven sites that O has, only three were calculated.", "The band edges are HSE06's, by our DFT code, 5.3 eV apart. Aligned by the mean electrostatic potential, HSE06's valence-band top lies 0.82 eV below r²SCAN+rVV10's, and its conduction-band bottom 0.58 eV above r²SCAN+rVV10's, whose gap is 3.88 eV with the supercell's settings. The 4f electrons of Nd are held in the core, so any band edge, level or trapping that they would bring is left out. Unless it is said below, a deep level stays put while those edges move, so its depth changes by that edge's shift.", "The defect's levels aren't settled, since at a charge of +2 and −4 the whole cell rearranged. Started from the same rearrangement, the perfect supercell gains nothing that matters in PBEsol, so the rearrangement is the defect's own, and reaches too far for this cell.", "The study goes on without counting those runs of the defect, so none of the numbers below is settled. That leaves no calculated state at a charge of +2 and −4, though one there may be stable. It may lie far lower, so any formation energy below may be far too high, and any charge beyond those that were calculated is a guess. As the Fermi level rises through the gap, the defect's charge goes from +1 to 0, then −1, then −2. (+1/0) lies 1.88 eV above the valence-band top and 3.40 eV below the conduction-band bottom. (0/−1) lies 4.43 eV above the valence-band top and 0.85 eV below the conduction-band bottom. (−1/−2) lies 4.76 eV above the valence-band top and 0.52 eV below the conduction-band bottom.", "At a charge of +1, with one unpaired electron and 94% of the atoms' spin on one S and three O, one H atom nearby moves 1.3 Å towards the site, and then has 1 O at 0.99 Å, while 2 other H atoms move 0.7 to 0.8 Å. At a charge of 0, its nearest S (at first 1.47 Å away) moves about 0.15 Å inwards. At a charge of −1, with one unpaired electron and 69% of the atoms' spin on one N and one O, its nearest S (at first 1.47 Å away) moves about 0.15 Å inwards. At a charge of −2, its nearest S (at first 1.47 Å away) moves about 0.1 Å inwards.", "Formation energy, not settled: 3.07 eV with the Fermi level in mid-gap (1.19 eV at the valence-band top and 1.71 eV at the conduction-band bottom), with a chemical potential, counted from the element at 0 K, of −0.17 eV for O, in equilibrium with N₂ gas at 1000 K and 1 bar, solid H₂O from the Materials Project and solid Nd(SO₄)(OH) from the Materials Project. By these energies the crystal can't form from H₂, N₂ and O₂ at 1000 K and 1 bar (−0.71 eV for H, −1.03 eV for N and −1.10 eV for O), so the growth that needs the least of those gases is taken, whether or not it is the best.", "At a charge of +1 the defect can capture an electron from the conduction-band bottom, which frees 3.40 eV. Its luminescence isn't settled, since its levels aren't, so these numbers are only for information. The atoms then move, by 4.7 amu^½ Å in mass-weighted distance, and give 1.93 eV to phonons, so the emission peaks at 1.46 eV. Of that relaxation, 0.45 eV is the correction for the cell's size, mostly for the ions' polarisation beyond it. The motion and its forces are only those within the cell. By the forces that set off that motion, the phonons' mean energy is 85 meV, and so the Huang–Rhys factor is 23. That makes the band 0.96 eV wide at half its height in the cold, and 0.99 eV at 300 K. The two states' parabolas cross 0.28 eV up, which is the classical barrier to capture without light. Any error in HSE06's gap passes into these energies.", "At a charge of +1, 0 and −4 at least one starting structure didn't settle, or rearranged the whole cell, and is left out. It didn't settle on every site, so a lower one may have been missed.", "These further numbers aren't settled. States at a charge of +2 and −4 aren't counted, since the whole cell rearranged. If they are counted, then by r²SCAN+rVV10's own states, at +2, +1, 0, −1, −2 and −4, (+2/+1) lies 1.61 eV above the valence-band top, and the uncounted state at a charge of −4 misses being stable by 0.34 eV."]}, "run_times": {"this_property": ["Our DFT code, r²SCAN single point (38 atoms, 24 k-points): 17 s on 4 vCPUs (AMD EPYC).", "Our DFT code, r²SCAN single point (38 atoms, 120 k-points): 11 s on 16 vCPUs (AMD EPYC).", "Our DFT code, r²SCAN single point with band energies, 4 runs (38 atoms): from 6 s (24 k-points, bands at 10 k-points) to 18 s (24 k-points, bands at 79 k-points) on 16 vCPUs (AMD EPYC), summing to 44 s.", "Our DFT code, HSE06 single point with band energies (38 atoms, 18 k-points, bands at 3 k-points): 2.0 min on 16 vCPUs (AMD EPYC).", "Our DFT code, r²SCAN DFPT Γ-point phonons, permittivity and Born charges with their ground state (38 atoms, 24 k-points): 9.9 min on 16 vCPUs (AMD EPYC).", "pydefect, finite-size charge corrections, 20 runs: 1 to 4 s each on 4 vCPUs (AMD EPYC), summing to 49 s.", "Its runs, timed or not, include those on the perfect crystal, and any on an element, but not those behind its hull of competing phases."]}}